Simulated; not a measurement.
{"formula": "CsTlZn2Cl8", "space_group": "R-3", "property": "electric field gradients and quadrupole couplings", "method": {"name": "r²SCAN+rVV10", "program": "dft", "known_error": "In our tests on 74 crystals, 83 quadrupole couplings of various elements lay typically 10% from the measured ones, and within 25% four times in five, though small ones can be far off."}, "notes": ["The gradients are for atoms at rest. Vzz is the tensor's principal value of largest size. A coupling is the size of eQVzz/h, for the isotope's tabulated quadrupole moment Q (Stone, IAEA, INDC(NDS)-0833, 2021). A site's number counts its element's sites in the structure's order.", "Spin–orbit coupling is left out, which can move the gradients at and beside Tl. In our tests it moved some heavy elements' by next to nothing, and Bi's in Bi₂Se₃ by over half.", "We haven't compared a gradient at Tl with measurement, so the known error doesn't cover it.", "The remaining notes are on the crystal's structure and ground state.", "The gap of a halide in r²SCAN+rVV10 is typically 25 to 35% too narrow, by our tests."], "caution": "The crystal's structure or ground state is in some doubt; see the notes after the results.", "structure": {"cell": {"a": 6.324, "c": 27.596}, "sites": [["Cs", "3a", 0, 0, 0], ["Tl", "3b", 0, 0, 0.5], ["Zn", "6c", 0, 0, 0.2492], ["Cl", "6c", 0, 0, 0.3284], ["Cl", "18f", 0.0104, 0.3472, 0.7788]], "relaxed_in": "r²SCAN+rVV10", "starting_structure": "a calculated one from the Alexandria database"}, "values": {"sites": {"Cs": {"Vzz_1e21_V_per_m2": 5.29, "asymmetry": 0.0, "isotope": "133Cs", "quadrupole_coupling_size_MHz": 0.439, "highest_NQR_line_MHz": 0.094}, "Tl": {"Vzz_1e21_V_per_m2": -0.77, "asymmetry": 0.0}, "Zn": {"Vzz_1e21_V_per_m2": -4.4, "asymmetry": 0.0, "isotope": "67Zn", "quadrupole_coupling_size_MHz": 13.0, "highest_NQR_line_MHz": 3.9}, "Cl1": {"Vzz_1e21_V_per_m2": 13.5, "asymmetry": 0.0, "Vzz_axis": "along c (towards a neighbouring Zn)", "isotope": "35Cl", "quadrupole_coupling_size_MHz": 26.7, "highest_NQR_line_MHz": 13.4}, "Cl2": {"Vzz_1e21_V_per_m2": 14.8, "asymmetry": 0.78, "Vzz_axis": "at 39° to its shortest bond (to Zn)", "isotope": "35Cl", "quadrupole_coupling_size_MHz": 29.3, "highest_NQR_line_MHz": 16.0}}}, "ground_state": {"method": "r²SCAN+rVV10", "program": "dft", "energy_above_hull_meV_per_atom": 26, "magnetic_order": "none"}, "notes_on_the_results": {"notes": ["By Löwdin's projections, Cl1's p orbital along the axis of Vzz holds 1.76 electrons, and the two across it 1.91 each on average; Cl2's p orbital along the axis of Vzz holds 1.68 electrons, and the two across it 1.90 each on average. These counts move charge from anions to cations, so they compare only between sites with like neighbours, and to about 0.03 electron. In our tests such counts followed large changes of a gradient, but not always those of about 10%.", "The remaining notes are on the crystal's structure and ground state.", "The crystal's relaxation moved far from the starting structure."]}, "run_times": {"this_property": ["r²SCAN+rVV10 single point with electric field gradients (12 atoms, 196 k-points): 10 s on 16 vCPUs (Intel Xeon).", "r²SCAN+rVV10 single point (12 atoms, 196 k-points): 13 s on 16 vCPUs (Intel Xeon).", "Together these used 6.1 vCPU-minutes."]}}